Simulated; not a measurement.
{"formula": "Fe3AlC", "space_group": "R-3m", "property": "surface energy and work function", "of": {"face": "(0 1 -1 2)", "termination": "half a plane of Fe, with FeAlC at 1.37 Å beneath it as cut"}, "method": {"name": "r²SCAN on a slab", "program": "dft", "known_error": "In our r²SCAN tests on four faces of Fe and Ni, work functions were 0.25 to 1.0 eV too low, and Fe's mean surface energy matched measurement; other magnets' are untested."}, "notes": ["The slab was started in the crystal's magnetic order, and no other was tried at the face.", "The surface stress is rough: in our test on one face of a metal, it went from 0.8 to 1.9 N/m with the mesh and the thickness.", "The moments are sizes, for each element's outermost atoms, however deep those lie. Each is within a sphere whose radius is about 0.4 of its atom's shortest bond, so a change in that bond at the face changes the value by that alone.", "The cut leaves half of one plane on each side, and a face that ends in a whole plane can have very different values.", "The cut breaks 29.6 Fe–Al (2.65 to 2.75 Å), 29.6 Fe–Fe (2.65 to 2.75 Å) and 9.9 Fe–C (1.91 Å) bonds per nm², for the two new faces together.", "The slab is bare and stoichiometric. A learned potential (PET-OMat) chose its cut and starting positions, from which r²SCAN relaxed it. A reconstruction may have been missed, and no other thickness was tried.", "The remaining notes are on the crystal's structure and ground state.", "r²SCAN puts the magnetic metals Cr, Fe and Co too low in energy beside many of their compounds, so one that has been made can seem unstable, most of all where that element is among its competing phases.", "r²SCAN can give a metal moments that are too large, or that the real one lacks, and can choose the wrong order."], "values": {"surface_energy_J_per_m2": 2.42, "work_function_eV": 4.36, "tensile_surface_stress_averaged_over_directions_N_per_m": 1.6, "outer_atoms_move_out_from_slab_middle_A": {"Fe": -0.16}, "moment_within_spheres_of_topmost_atoms_μB": {"Fe": 2.63}, "their_moment_within_spheres_in_the_crystal_μB": {"Fe": 2.13}}, "structure": {"cell": {"a": 5.303, "c": 6.837}, "sites": [["Fe", "9d", 0.5, 0, 0.5], ["Al", "3b", 0, 0, 0.5], ["C", "3a", 0, 0, 0]], "relaxed_in": "r²SCAN", "starting_structure": "a calculated one from the Materials Project", "slab": {"atoms": 40, "thickness_A": 11.0, "surface_cell": {"a": 5.3, "b": 7.63, "gamma": 90.0}}}, "ground_state": {"method": "r²SCAN", "program": "dft", "energy_above_hull_meV_per_atom": 118, "magnetic_order": "antiferromagnetic"}, "notes_on_the_results": {"notes": ["Another cut of this face gives 2.5 J/m², as the mean of its two sides.", "The remaining notes are on the crystal's structure and ground state.", "The crystal's relaxation began in space group Pm-3m with 5 atoms in the primitive cell, and didn't keep that symmetry."]}, "run_times": {"this_property": ["The learned potential PET-OMat, first guess at the structure, which DFT may not use (10 atoms): 15 s on 4 vCPUs (Intel Xeon).", "The learned potential PET-OMat, screening and relaxations of candidate slabs, 3 runs (at most 96 atoms): from 39 s (1 face) to 2.0 min (12 faces) on 16 vCPUs (Intel Xeon), summing to 3.4 min.", "r²SCAN relaxation in a fixed cell, 5 runs (spin-polarised, cell with vacuum): from 75 s to 2.4 min (both of those: 40 atoms, 35 k-points, 5 steps) on 16 vCPUs (AMD EPYC), summing to 9.3 min.", "r²SCAN single point, 8 runs (spin-polarised): from 65 s (10 atoms, 2,000 k-points) to 3.4 min (40 atoms, 80 k-points, cell with vacuum) on 16 vCPUs (AMD EPYC), summing to 15 min.", "Together these used 7.3 vCPU-hours.", "These runs were for 5 cuts of its faces together."]}}